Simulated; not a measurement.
{"formula": "Sr2LaN2", "space_group": "R-3m", "property": "electric field gradients and quadrupole couplings", "method": {"name": "r²SCAN+rVV10", "program": "dft", "known_error": "In our tests on 74 crystals, 83 quadrupole couplings of various elements lay typically 10% from the measured ones, and within 25% four times in five, though small ones can be far off."}, "notes": ["The gradients are for atoms at rest. Vzz is the tensor's principal value of largest size. A coupling is the size of eQVzz/h, for the isotope's tabulated quadrupole moment Q (Stone, IAEA, INDC(NDS)-0833, 2021)."], "caution": "Some of these results are doubtful; see the notes after them.", "values": {"sites": {"Sr": {"Vzz_1e21_V_per_m2": -1.06, "asymmetry": 0.0, "isotope": "87Sr", "quadrupole_coupling_size_MHz": 7.82, "highest_NQR_line_MHz": 1.3}, "La": {"Vzz_1e21_V_per_m2": 2.12, "asymmetry": 0.0, "isotope": "139La", "quadrupole_coupling_size_MHz": 10.5, "highest_NQR_line_MHz": 2.26}, "N": {"Vzz_1e21_V_per_m2": 0.42, "asymmetry": 0.0, "Vzz_axis": "along c", "isotope": "14N", "quadrupole_coupling_size_MHz": 0.207, "highest_NQR_line_MHz": 0.155}}}, "structure": {"cell": {"a": 3.778, "c": 30.06}, "sites": [["Sr", "6c", 0, 0, 0.2372], ["La", "3a", 0, 0, 0], ["N", "6c", 0, 0, 0.3835]], "relaxed_in": "r²SCAN+rVV10", "starting_structure": "a calculated one from the Alexandria database"}, "ground_state": {"method": "r²SCAN+rVV10", "program": "dft", "energy_above_hull_meV_per_atom": 12, "magnetic_order": "none"}, "notes_on_the_results": {"notes": ["By Löwdin's projections, N's p orbital along the axis of Vzz holds 1.39 electrons, and the two across it 1.40 each on average. These counts move charge from anions to cations, so they compare only between sites with like neighbours, and to about 0.03 electron. In our tests an imbalance of under 0.2 electron followed the gradient poorly.", "At Sr and La, a coarser mesh of k-points may change the gradient by up to a quarter, or by 0.04 × 10²¹ V/m² where it is small."]}, "run_times": {"this_property": ["r²SCAN+rVV10 single point with electric field gradients, 2 runs (5 atoms): 8 s (2,000 k-points) and 13 s (4,096 k-points) on 16 vCPUs (AMD EPYC).", "r²SCAN+rVV10 single point (5 atoms, 784 k-points): 14 s on 4 vCPUs (AMD EPYC).", "Together these used 6.5 vCPU-minutes."]}}